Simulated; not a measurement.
{"formula": "WCo2Ni6", "space_group": "C2/m", "property": "plasma frequency and Fermi velocity", "method": {"name": "r²SCAN", "program": "The DFT code and BoltzTraP2 26.3.1", "known_error": "In our tests on 28 metals, its plasma frequencies missed the measured ones by 13% in the median and were mostly too high, most of all in the magnets Fe and FeSn, at 1.7 and 2.6 times the measured."}, "notes": ["BoltzTraP2 interpolated the bands from 4591 irreducible k-points. The sums over the Fermi surface are at 300 K, without spin–orbit coupling. The plasma frequency is Drude's, unscreened. All electrons are taken to have one mean free path λ, which isn't calculated. Correlations that make electrons heavier are left out.", "These are the figures of the magnetic order that is given, and can change much with that order.", "The remaining notes are on the crystal's structure and ground state.", "r²SCAN puts the magnetic metals Cr, Fe and Co too low in energy beside many of their compounds, so one that has been made can seem unstable, most of all where that element is among its competing phases.", "r²SCAN can give a metal moments that are too large, or that the real one lacks, and can choose the wrong order."], "values": {"plasma_frequency_eV": 3.24, "rms_fermi_velocity_1e5_m_per_s": 2.17, "resistivity_times_mean_free_path_1e-16_ohm_m2": 11.3, "lowest_plasma_frequency_eV": 2.91, "highest_plasma_frequency_eV": 3.42, "resistivity_times_mean_free_path_along_best_axis_1e-16_ohm_m2": 10.3, "resistivity_times_mean_free_path_along_worst_axis_1e-16_ohm_m2": 13.8, "spin_polarisation_of_current_percent": -4}, "structure": {"cell": {"a": 10.706, "b": 3.517, "c": 5.568, "beta": 108.66}, "sites": [["W", "2a", 0, 0, 0], ["Co", "4i", 0.444, 0, 0.6588], ["Ni", "4i", 0.1124, 0, 0.6674], ["Ni", "4i", 0.2239, 0, 0.3366], ["Ni", "4i", 0.3325, 0, 0.9965]], "relaxed_in": "r²SCAN", "starting_structure": "a calculated one from the Alexandria database"}, "ground_state": {"method": "r²SCAN", "program": "dft", "energy_above_hull_meV_per_atom": 95, "magnetic_order": "ferromagnetic"}, "notes_on_the_results": {"notes": ["The plasma frequency is 3.42 eV along b, 3.36 at 4° from the normal to the ab plane and 2.91 at 4° from a, with a root mean square of 3.24.", "The resistivity times λ is 10.3 × 10⁻¹⁶ Ω m² along b, 10.4 at 2° from the normal to the ab plane and 13.8 at 2° from a, with a harmonic mean of 11.3.", "The mean plasma frequency is 2.25 eV for the majority spin and 2.33 eV for the minority spin, which add in squares. In these sums the two spins have 0.27 and 0.66 states per eV and atom, with root-mean-square velocities of 2.79 and 1.86 × 10⁵ m/s. With one relaxation time, the current's spin polarisation is 4%, in favour of the minority spin."]}, "run_times": {"this_property": ["r²SCAN single point with band energies, 20 runs (9 atoms, 900 k-points, spin-polarised): from 21 s (bands at 218 k-points) to 85 s (bands at 399 k-points) on 16 vCPUs, summing to 13 min.", "BoltzTraP2, band interpolation and Boltzmann transport, 3 runs (9 atoms): from 11 s (16 bands, 575 irreducible k-points) to 16 s (17 bands, 1,598 irreducible k-points) on 4 vCPUs (Intel Xeon), summing to 40 s.", "BoltzTraP2, band interpolation and Boltzmann transport (9 atoms, 17 bands, 4,591 irreducible k-points): 55 s on 32 vCPUs (Intel Xeon).", "Together these used 3.9 vCPU-hours."]}}